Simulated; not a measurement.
{"formula": "C2H12Cl6N6Sn", "space_group": "C2/c", "property": "Bader charges", "method": {"name": "r²SCAN+rVV10, with Bader's analysis of the density", "program": "our DFT code", "known_error": "In our tests on over 100 crystals, our DFT code's and VASP's mean charges of an element differed by 0.01 e in the median, and by about 0.3 e at most, in perchlorates, where our DFT code's match a calculation with all the electrons."}, "notes": ["A Bader charge is not an oxidation state: in a salt it's usually smaller, and in an alloy it also counts how the atoms share the space.", "Our own script averages the atoms' charges, and gives any maximum of the density on a bond between two like atoms of a non-metal or metalloid to those atoms.", "The values leave out spin–orbit coupling.", "The remaining notes are on the crystal's structure and ground state.", "In a crystal of molecules, the gap in r²SCAN+rVV10 was typically 35 to 45% narrower than by G₀W₀ in our tests."], "values": {"mean_charges_e": {"Sn": 2.14, "C": 1.87, "N": -1.3, "H": 0.48, "Cl": -0.63}, "mean_basin_volumes_Å3": {"Sn": 12.4, "C": 4.4, "N": 16.4, "H": 3.1, "Cl": 30.7}}, "structure": {"cell": {"a": 15.005, "b": 8.653, "c": 13.167, "beta": 122.63}, "sites": [["Sn", "4e", 0, 0.1494, 0.25], ["C", "8f", 0.1168, 0.3505, 0.6435], ["N", "8f", 0.0291, 0.3499, 0.6454], ["N", "8f", 0.1613, 0.2175, 0.6434], ["N", "8f", 0.1613, 0.4837, 0.6446], ["H", "8f", 0.0088, 0.2499, 0.862], ["H", "8f", -0.0071, 0.4497, 0.643], ["H", "8f", 0.1208, 0.1174, 0.6267], ["H", "8f", 0.1314, 0.4141, 0.15], ["H", "8f", 0.2202, 0.2172, 0.6275], ["H", "8f", 0.2283, 0.4861, 0.6439], ["Cl", "8f", 0.0778, 0.1496, 0.1275], ["Cl", "8f", 0.1267, 0.0488, 0.8811], ["Cl", "8f", 0.1255, 0.3528, 0.3755]], "relaxed_in": "r²SCAN+rVV10", "starting_structure": "a measured one from the Crystallography Open Database"}, "ground_state": {"method": "r²SCAN+rVV10", "program": "our DFT code", "energy_above_hull_meV_per_atom": 23, "magnetic_order": "none"}, "notes_on_the_results": {"notes": ["The basins leave out 5% of the cell, where the density is under 0.001 electrons per bohr³.", "The remaining notes are on the crystal's structure and ground state.", "Its volume ends 6% smaller than in the measured structure from which it began. The calculation leaves out thermal and zero-point expansion."]}, "run_times": {"this_property": ["Our DFT code, r²SCAN+rVV10 single point with Bader charges (54 atoms, 60 k-points): 44 s on 16 vCPUs (Intel Xeon)."]}}